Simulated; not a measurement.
{"material": "amorphous Zr₅₀Si₂₂Hf₂₀La₈ oxide", "family": "amorphous high-κ oxides", "design": {"base": "Zr", "second": "Hf", "second_percent": 20, "third": "Si", "third_percent": 22, "fourth": "La", "fourth_percent": 8, "nitrogen": 0}, "nominal_atomic_percent": {"Hf": 6.76, "La": 2.7, "O": 66.22, "Si": 7.43, "Zr": 16.89}, "method": "One cell of this glass, which learned potentials quenched from the melt and DFT then relaxed. One cell's values scatter about the glass's. Springs kept the hot anions from pairing. So fast a quench leaves more disorder than a real glass has, and the composition may really crystallise or unmix. VASP then calculated the cells in r²SCAN+rVV10 at one k-point, without spin. A cell counts as relaxed if no force is over 0.15 eV/Å. A learned potential proposes how the ions follow a strain or a field, and directions in which it slides are pinned. That can leave one cell's modulus a fifth too high. The moduli are Voigt's averages, an upper bound. Neighbours are counted within 1.32 times the cation's usual distance to its three nearest anions, and their means are over the cations. The mean bond length averages each kind of bond's median. The formation energy is from the elements' crystals and molecules, whose runs had their own cutoff and k-meshes, with no correction. The electrons' responses are plain r²SCAN's. The spectrum is of independent electrons on a finer mesh, with the empty bands raised by HSE06's shift. Tauc's line is fitted where α is 30,000 to 200,000 per cm, and no gap is given where it ends well below the cells' lowest transitions. The index is at 633 nm, from ε∞ in a finite field, with that spectrum's dispersion.", "check_against_measurements": {"summary": "Against measurements on dense films and bulk glasses of oxides and oxynitrides, this method's mean error, and its root-mean-square error in a change, were: density 1% low and 5% (45 cases); Young's modulus 18% low and 21% (29 cases); index 1% high and 3% (34 cases); dielectric constant κ 3% low and 37% (76 cases); Tauc gap 13% low and 23% (31 cases, and 1 with no value). Over amorphous materials of all sorts, they were 1% high and 2% for 50 bond lengths, and 1% high and 13% for 53 coordination numbers. No formation energy or thermal conductivity was compared.", "properties": {"density": {"bar": "met", "least_change_taken_as_resolved": "12%"}, "Young's modulus": {"bar": "missed, with an error in a change of 21% (23% among films), against a bar of 11% and 64% for predicting no change", "least_change_taken_as_resolved": "26%"}, "refractive index": {"bar": "missed, with an error in a change of 4.1% among films, against a bar of 3.5% and 19% for predicting no change", "least_change_taken_as_resolved": "7%"}, "dielectric constant κ": {"bar": "missed, with an error in a change of 37% (45% among films), against a bar of 15% and 90% for predicting no change", "least_change_taken_as_resolved": "57%"}, "Tauc gap": {"bar": "missed, with an error in a change of 23%, against a bar of 9% and 39% for predicting no change", "least_change_taken_as_resolved": "26%"}, "mean bond length": {"bar": "missed, with an error in a change of 2.7% among films, against a bar of 2% and 22% for predicting no change", "least_change_taken_as_resolved": "4%"}, "mean coordination number": {"bar": "missed, with an error in a change of 13% (15% among films), against a bar of 10% and 69% for predicting no change", "least_change_taken_as_resolved": "17%"}}}, "known_limit": "In the comparison with measurements, five of nine films with much La or Zr had a calculated κ of 1.6 to 1.8 times the measured one, though two of LaLuO₃ had a third too little. So a rise in κ that comes from adding either may not be real.", "atoms_in_the_cell": {"Hf": 7, "La": 2, "O": 67, "Si": 8, "Zr": 17}, "density_g_per_cm3": 5.77, "youngs_modulus_gpa": 98.821, "mean_coordination": 5.882, "mean_bond_length_angstrom": 2.072, "formation_energy_ev_per_atom": -3.5, "static_dielectric_constant": 20.389, "refractive_index": 2.028, "tauc_gap_ev": 5.315, "bulk_modulus_gpa": 99.351, "shear_modulus_gpa": 37.033, "electronic_dielectric_constant": 3.995, "hse06_gap_between_levels_at_gamma_ev": 5.326, "failures": [], "structure_from_the_learned_potential": {"cubic_cell_side_angstrom": 10.83, "positions_angstrom": {"Hf": [[10.547, 3.863, 5.224], [9.32, 8.449, 4.799], [8.687, 1.047, 0.247], [2.69, 5.059, 0.467], [4.68, 2.09, 4.569], [1.43, 10.791, 5.589], [5.499, 2.557, 7.583]], "La": [[1.451, 7.311, 3.653], [7.253, 4.906, 5.841]], "O": [[5.306, 4.168, 4.602], [4.777, 2.166, 9.432], [0.038, 9.801, 4.651], [3.914, 0.909, 0.397], [3.015, 9.069, 0.75], [5.766, 0.103, 4.577], [10.456, 2.861, 8.512], [5.299, 9.697, 2.061], [9.481, 8.313, 10.264], [0.828, 9.704, 7.383], [1.421, 4.276, 6.464], [3.131, 0.567, 4.358], [9.638, 5.205, 6.556], [9.444, 7.751, 7.765], [7.085, 8.885, 8.198], [1.534, 0.614, 1.661], [1.253, 9.008, 9.688], [2.144, 2.043, 9.64], [7.995, 8.739, 3.213], [9.994, 7.308, 3.283], [6.441, 2.273, 5.737], [3.113, 4.713, 9.263], [9.46, 0.411, 7.456], [3.423, 6.259, 4.767], [5.538, 8.249, 5.967], [4.321, 8.202, 9.106], [0.117, 7.292, 5.737], [6.875, 7.601, 0.005], [8.672, 5.139, 9.526], [4.688, 1.743, 2.563], [7.544, 2.606, 10.211], [3.22, 6.635, 7.397], [5.792, 10.206, 10.091], [7.344, 3.514, 7.826], [7.878, 9.512, 5.969], [0.925, 1.496, 6.707], [2.702, 5.939, 2.26], [2.02, 3.255, 1.765], [8.579, 6.118, 1.322], [3.346, 10.698, 8.682], [6.972, 1.184, 1.389], [10.553, 0.541, 10.244], [0.517, 8.442, 1.458], [3.08, 9.017, 3.409], [6.713, 6.652, 7.75], [8.738, 10.206, 1.385], [7.171, 3.921, 1.695], [6.179, 4.762, 9.853], [0.535, 6.135, 8.27], [7.918, 7.147, 5.633], [4.556, 6.488, 0.091], [0.624, 4.727, 3.528], [8.87, 4.228, 4.057], [9.366, 2.426, 6.098], [6.414, 0.596, 7.704], [3.88, 2.486, 6.43], [0.718, 2.341, 4.127], [8.304, 0.721, 4.03], [0.883, 4.201, 10.654], [1.868, 6.778, 10.733], [9.813, 2.578, 1.182], [5.81, 6.5, 2.667], [3.04, 3.613, 4.116], [5.03, 4.614, 7.296], [4.605, 4.225, 1.302], [3.0, 9.521, 6.176], [8.24, 10.676, 9.514]], "Si": [[7.553, 3.984, 9.351], [7.001, 8.115, 6.662], [1.626, 8.304, 0.289], [10.387, 6.575, 7.067], [3.483, 1.123, 9.652], [10.3, 1.793, 7.324], [1.628, 3.409, 3.32], [6.797, 10.345, 8.862]], "Zr": [[4.643, 6.151, 8.76], [7.845, 0.755, 5.895], [4.355, 5.309, 3.224], [10.265, 9.781, 8.911], [6.407, 5.738, 0.953], [7.123, 10.516, 2.794], [8.172, 7.098, 9.296], [9.266, 8.172, 1.575], [3.355, 4.802, 6.121], [1.126, 4.289, 8.674], [3.288, 10.807, 2.213], [4.443, 9.411, 4.798], [9.048, 4.295, 2.107], [5.498, 2.405, 0.779], [2.671, 8.827, 8.071], [4.997, 8.634, 0.233], [0.889, 2.024, 0.421]]}}, "structure_relaxed_by_dft": {"cubic_cell_side_angstrom": 10.798, "positions_angstrom": {"Hf": [[10.548, 3.821, 5.219], [9.222, 8.453, 4.692], [8.689, 1.048, 0.246], [2.676, 5.018, 0.408], [4.647, 2.057, 4.622], [1.411, 10.693, 5.548], [5.538, 2.556, 7.611]], "La": [[1.36, 7.265, 3.565], [7.25, 4.873, 5.799]], "O": [[5.217, 4.182, 4.688], [4.828, 2.155, 9.48], [0.003, 9.771, 4.566], [3.91, 0.843, 0.436], [2.972, 9.005, 0.805], [5.757, 0.117, 4.629], [10.439, 2.823, 8.505], [5.204, 9.643, 2.19], [9.412, 8.233, 10.188], [0.802, 9.613, 7.313], [1.409, 4.249, 6.518], [3.125, 0.564, 4.365], [9.714, 5.192, 6.593], [9.305, 7.733, 7.736], [6.999, 8.833, 8.2], [1.468, 0.618, 1.65], [1.241, 9.019, 9.658], [2.206, 2.021, 9.646], [7.851, 8.693, 3.16], [9.844, 7.238, 3.188], [6.435, 2.293, 5.742], [2.979, 4.792, 9.144], [9.433, 0.389, 7.441], [3.295, 6.187, 4.759], [5.542, 8.217, 5.899], [4.289, 8.185, 9.132], [0.011, 7.333, 5.61], [6.899, 7.663, 0.19], [9.089, 5.107, 9.257], [4.668, 1.74, 2.608], [7.72, 2.719, 10.196], [3.305, 6.682, 7.323], [5.764, 10.172, 10.113], [7.388, 3.524, 7.806], [7.86, 9.469, 5.978], [0.925, 1.454, 6.653], [2.678, 5.902, 2.202], [2.053, 3.215, 1.727], [8.559, 6.002, 1.164], [3.375, 10.652, 8.644], [6.949, 1.165, 1.339], [10.52, 0.531, 10.189], [0.437, 8.397, 1.406], [2.913, 9.016, 3.456], [6.706, 6.633, 7.673], [8.699, 10.178, 1.393], [7.128, 3.882, 1.79], [6.659, 5.113, 9.78], [0.676, 6.444, 8.101], [7.906, 7.108, 5.576], [4.592, 6.435, 0.059], [0.613, 4.667, 3.49], [8.865, 4.231, 4.086], [9.341, 2.418, 6.094], [6.406, 0.597, 7.716], [3.89, 2.47, 6.481], [0.7, 2.288, 4.099], [8.292, 0.674, 4.033], [0.846, 4.199, 10.626], [1.846, 6.751, 10.667], [9.802, 2.547, 1.227], [5.742, 6.469, 2.731], [3.007, 3.55, 4.119], [5.04, 4.577, 7.373], [4.619, 4.226, 1.229], [3.017, 9.476, 6.156], [8.209, 10.627, 9.506]], "Si": [[7.848, 4.032, 9.267], [6.996, 8.074, 6.641], [1.585, 8.276, 0.276], [10.321, 6.673, 6.987], [3.521, 1.082, 9.646], [10.289, 1.764, 7.307], [1.618, 3.343, 3.276], [6.762, 10.292, 8.867]], "Zr": [[4.629, 6.158, 8.722], [7.818, 0.747, 5.897], [4.268, 5.273, 3.254], [10.206, 9.703, 8.865], [6.39, 5.705, 1.03], [7.063, 10.504, 2.785], [8.07, 6.977, 9.312], [9.131, 8.136, 1.496], [3.34, 4.747, 6.177], [0.831, 4.531, 8.651], [3.183, 10.76, 2.237], [4.439, 9.357, 4.736], [9.043, 4.252, 2.117], [5.433, 2.352, 0.856], [2.655, 8.762, 8.025], [4.971, 8.602, 0.28], [0.881, 2.017, 0.348]]}}, "run_times": ["melt and quench on the learned potential PET-MAD-S 1.6 (with VASP's single points, to correct its pressure), 6 runs (98 to 103 atoms): 5,710 to 9,492 s each on 4 vCPUs (AMD EPYC).", "r²SCAN+rVV10 relaxation in VASP, 6 runs (98 to 103 atoms): 299 to 1,756 s each on 16 vCPUs (AMD EPYC, Intel Xeon).", "r²SCAN response to a field in VASP, 4 runs (98 to 101 atoms): 2,579 to 4,920 s each on 16 vCPUs (AMD EPYC).", "r²SCAN+rVV10 force constants in VASP, 4 runs (98 to 101 atoms): 717 to 1,336 s each on 16 vCPUs (AMD EPYC, Intel Xeon).", "r²SCAN+rVV10 elastic constants in VASP, 6 runs (98 to 103 atoms): 1,026 to 1,840 s each on 16 vCPUs (AMD EPYC).", "HSE06 levels in VASP, 4 runs (98 to 101 atoms): 197 to 448 s each on 16 vCPUs (AMD EPYC, Intel Xeon).", "r²SCAN optical spectrum in VASP, 4 runs (98 to 101 atoms): 512 to 1,017 s each on 16 vCPUs (AMD EPYC, Intel Xeon)."]}